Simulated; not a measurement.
{"title": "Y dissolved in C49 TiSi₂", "series": ["Guests in C49 TiSi₂, on the Si site", "Guests in C49 TiSi₂, on the Ti site", "Y in silicides, on a metal's site", "Y in silicides, on a non-metal's site"], "method": "Plane-wave PAW DFT in our DFT code, in a neutral periodic cell of the ideal crystal, of fixed size, at 0 K, with no zero-point energy or spin–orbit coupling. The learned potential PET-OMat-S 1.0 proposed starting structures, and gives none of the values. r²SCAN relaxed them with quicker settings: a 2×2×2 k-mesh, a smearing of 0.2 eV, coarser grids, larger cores for a host's late metals, and plane waves that fade out around 390 eV. r²SCAN's energies are single points at those structures, on a 5×5×5 mesh (interpolated from a coarser one) with that cutoff at 390 eV and a search for lower electronic and magnetic states, and are extrapolated from a smearing of 0.1 eV to none. PBEsol, RPBE and optB86b-vdW gave single points on the coarse mesh, with spin only where r²SCAN has moments and with those structures stretched to each one's own lattice, and take r²SCAN's correction for the mesh.", "definitions": "A solution energy is that of putting one guest atom in the crystal, and is positive where that costs energy. The guest comes from hexagonal close-packed Y. A removed host atom goes to a reservoir at either of two limits. Each is where the host meets that pure element (hexagonal close-packed Ti; diamond-cubic Si) or, if that comes first, where the other element's vacancies cost nothing. Each method has its own limits, which are named as in r²SCAN. These are outer bounds, which ignore antisites, the host's other compounds and any that the guest would form. A relaxation volume is by how much the defect would swell the crystal at a fixed shape (which the bulk modulus also assumes), from the cell's pressure. The strain energy is roughly what that swelling would take off the solution energy, and hasn't been taken off. A route's highest saddle includes the making of any vacancy, and so is its activation energy in equilibrium, along its easiest direction. Routes and sites that aren't listed aren't compared, and may be lower.", "known_errors": "These solution energies haven't been checked against measurements. In compounds, activation energies were on average 51% off the measured ones, and 9 of 10 were too high. That misses our mark for the values. In tests, a final mesh 1.6 times as dense moved 9 solution energies by 0.03 eV on average (0.9% of their size, and 0.06 eV at most). Cells of twice the size moved 15 solution energies by 0.05 eV on average (1.4% of their size, and 0.19 eV at most). VASP in our DFT code's place moved 9 solution energies by 0.01 eV on average (0.3% of their size, and 0.03 eV at most).", "doubts": ["Some of these results are doubtful; see the notes after them."], "host": {"name": "C49 TiSi₂", "structure": "ZrSi₂ type (C49)", "space_group": "Cmcm (63)", "r²SCAN lattice constants, Å": [3.527, 13.514, 3.565], "r²SCAN bulk modulus, GPa": 139, "supercell": "120 sites, at least 13.2 Å from their images", "formation energy, eV per atom": {"r²SCAN": -0.55, "PBEsol": -0.67, "RPBE": -0.52, "optB86b-vdW": -0.57}, "r²SCAN mean Bader charges, e": {"Ti": 1.25, "Si": -0.62}, "r²SCAN chemical potentials, in eV from the pure elements'": {"Ti-rich (where Si vacancies cost nothing)": {"Ti": -0.25, "Si": -0.71}, "Si-rich": {"Ti": -1.66, "Si": 0.0}}}, "sites": {"on the Ti site": {"solution energy, eV": {"against pure Ti": {"r²SCAN": 1.26, "PBEsol": 1.21, "RPBE": 1.08, "optB86b-vdW": 1.0}, "Ti-rich (where Si vacancies cost nothing)": {"r²SCAN": 1.02, "PBEsol": 1.21, "RPBE": 0.88, "optB86b-vdW": 1.0}, "Si-rich": {"r²SCAN": -0.39, "PBEsol": -0.81, "RPBE": -0.49, "optB86b-vdW": -0.69}}, "agreement": "r²SCAN, PBEsol, RPBE and optB86b-vdW put its value against pure Ti from 1.00 to 1.26 eV, a spread of 21% of r²SCAN's value.", "in r²SCAN": {"guest's nearest atoms' distances, Å": {"Si": [2.68, 2.68, 2.68, 2.68, 2.78, 2.78, 2.78, 2.78, 2.86, 2.86], "Ti": [3.3, 3.31]}, "guest's Bader charge, e": 1.33, "guest's Bader volume, Å³": 12.8, "guest's moment, μB": 0.0, "relaxation volume, Å³": 15.0, "those distances in the perfect crystal, Å": {"Si": [2.58, 2.58, 2.58, 2.58, 2.66, 2.66, 2.66, 2.66, 2.81, 2.81], "Ti": [3.31, 3.31]}, "guest's distance from the site, Å": 0.04, "largest move of a host atom, Å": 0.12, "strain energy of the fixed cell, eV": 0.06, "atoms around the guest (x y z from it, Å)": "Si -1.85 0.64 -1.83; Si -1.85 0.64 1.83; Si 1.85 0.64 1.83; Si 1.85 0.64 -1.83; Si -1.80 -2.11 0.00; Si 1.80 -2.11 0.00; Si 0.00 -2.10 -1.82; Si 0.00 -2.10 1.82; Si -1.82 2.21 0.00; Si 1.82 2.21 0.00; Ti 0.00 2.77 -1.80; Ti 0.00 2.77 1.80"}}, "on the Si site": {"solution energy, eV": {"against pure Si": {"r²SCAN": 2.22, "PBEsol": 2.25, "RPBE": 2.06, "optB86b-vdW": 1.96}, "Ti-rich (where Si vacancies cost nothing)": {"r²SCAN": 1.51, "PBEsol": 1.25, "RPBE": 1.37, "optB86b-vdW": 1.12}, "Si-rich": {"r²SCAN": 2.22, "PBEsol": 2.25, "RPBE": 2.06, "optB86b-vdW": 1.96}}, "agreement": "r²SCAN, PBEsol, RPBE and optB86b-vdW put its value against pure Si from 1.96 to 2.25 eV, a spread of 13% of r²SCAN's value.", "in r²SCAN": {"guest's nearest atoms' distances, Å": {"Si": [2.74, 2.74, 2.74, 2.75, 2.78, 2.78, 3.48, 3.48], "Ti": [2.75, 2.75, 2.75, 2.75, 3.26, 3.26]}, "guest's Bader charge, e": 1.12, "guest's Bader volume, Å³": 13.7, "guest's moment, μB": 0.0, "relaxation volume, Å³": 19.2, "those distances in the perfect crystal, Å": {"Si": [2.38, 2.38], "Ti": [2.58, 2.58, 2.58, 2.58, 2.81, 2.81]}, "guest's distance from the site, Å": 0.56, "largest move of a host atom, Å": 0.25, "strain energy of the fixed cell, eV": 0.09, "atoms around the guest (x y z from it, Å)": "Si 0.00 2.07 -1.80; Si 0.00 2.07 1.80; Si 1.85 -2.02 0.00; Si -1.85 -2.02 0.00; Ti 1.88 -0.03 -2.00; Ti -1.88 -0.03 -2.00; Ti -1.88 -0.03 2.00; Ti 1.88 -0.03 2.01; Si 0.00 -2.03 1.90; Si 0.00 -2.03 -1.90; Ti 1.76 2.74 0.00; Ti -1.76 2.74 0.00; Si 3.43 0.57 0.00; Si -3.44 0.57 0.00", "each Wyckoff site's energy over the lowest, with the quicker settings, eV": [["4c", 0.0], ["4c", 0.57]]}}}, "compared": {"Ti-rich (where Si vacancies cost nothing)": {"lowest of these sites": {"r²SCAN": "Ti site", "PBEsol": "Ti site", "RPBE": "Ti site", "optB86b-vdW": "Ti site"}, "each route's highest saddle over the guest on its lowest site, eV": {"by Ti vacancies": {"PBEsol": 8.69, "RPBE": 7.55, "optB86b-vdW": 8.14}}}, "Si-rich": {"lowest of these sites": {"r²SCAN": "Ti site", "PBEsol": "Ti site", "RPBE": "Ti site", "optB86b-vdW": "Ti site"}, "each route's highest saddle over the guest on its lowest site, eV": {"by Ti vacancies": {"PBEsol": 6.67, "RPBE": 6.17, "optB86b-vdW": 6.45}}}}, "notes_on_the_results": {"doubts": ["The route by Ti vacancies has doubts, which its own record lists."]}, "run_times": ["r²SCAN relaxation of the perfect supercell, in our DFT code (120 atoms): 64 s on 16 vCPUs (AMD EPYC).", "r²SCAN single points at the full cutoff, on the fine mesh with a search for lower electronic states, and on the coarse mesh, in our DFT code, 3 runs (120 atoms): 24 to 28 s each on one H100.", "single points in PBEsol, RPBE, optB86b-vdW, in our DFT code, 3 runs (120 atoms): 9 to 12 s each on one H100.", "relaxations of a reference crystal or molecule in each functional, in our DFT code, 8 runs (2 to 8 atoms): 5 to 69 s each on 8 vCPUs (AMD EPYC, Intel Xeon).", "a search for single sites' forms with the learned potential PET-OMat-S 1.0, which only proposes structures, 2 runs (120 atoms): 59 to 163 s each on 4 vCPUs (AMD EPYC).", "r²SCAN relaxations of one site, in our DFT code, 2 runs (120 atoms): 79 to 142 s each on 8 vCPUs (AMD EPYC 9755)."]}